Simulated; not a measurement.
{"formula": "CsRbGeSe2S", "space_group": "C2/m", "property": "spin–orbit splittings at the band edges", "method": {"name": "r²SCAN with spin–orbit coupling", "program": "dft", "known_error": "In our tests on 11 semiconductors with no atom heavier than tellurium, r²SCAN's split-off energies were typically 5% under the measured ones (in Carrier and Wei, arXiv:cond-mat/0403409), while its gaps are usually too narrow, and its spin splittings have had only one test against measurement (Sakano et al., arXiv:1205.3005)."}, "notes": ["The bands, and so the gap, were made self-consistent with spin–orbit coupling, with no atom moved.", "The crystal has an inversion, which with time reversal keeps every level twofold, so no band's spins are split.", "Coordinates of k are in the reciprocal axes of the conventional cell.", "The remaining notes are on the crystal's structure and ground state.", "The gap in r²SCAN+rVV10 is typically 20 to 30% too narrow, by our tests."], "values": {"r²SCAN_gap_without_the_coupling_eV": 2.29, "r²SCAN_gap_with_the_coupling_eV": 2.28, "valence_top_at": "zone-boundary point k = (0, 0, 0.5)", "conduction_bottom_at": "zone-boundary point k = (1, 0, −0.5)", "valence_spin_splitting_meV": 0, "valence_spin_splitting_coefficient_α_eV_Å": 0, "conduction_spin_splitting_meV": 0, "conduction_spin_splitting_coefficient_α_eV_Å": 0}, "structure": {"cell": {"a": 14.084, "b": 7.149, "c": 10.221, "beta": 127.2}, "sites": [["Cs", "4i", 0.2087, 0, 0.8248], ["Rb", "4i", 0.4188, 0, 0.6478], ["Ge", "4i", 0.1171, 0, 0.1833], ["Se", "4i", 0.1107, 0, 0.4019], ["Se", "4i", 0.3028, 0, 0.2431], ["S", "4g", 0, 0.2354, 0]], "relaxed_in": "r²SCAN+rVV10", "starting_structure": "a calculated one from the Open Quantum Materials Database"}, "ground_state": {"method": "r²SCAN+rVV10", "program": "dft", "energy_above_hull_meV_per_atom": 1, "magnetic_order": "none"}, "notes_on_the_results": {"notes": ["Without the coupling, neither edge is a threefold level that lies clear of the other bands, so no split-off energy is given."]}, "run_times": {"this_property": ["r²SCAN single point, 2 runs (12 atoms): 17 s (30 k-points) and 31 s (108 k-points) on 4 vCPUs (Intel Xeon).", "r²SCAN single point with band energies (12 atoms, 30 k-points, bands at 73 k-points): 18 s on 16 vCPUs (Intel Xeon).", "r²SCAN single point with band energies (12 atoms, 30 k-points, bands at 33 k-points): 39 s on 4 vCPUs (Intel Xeon).", "r²SCAN+SOC single point with band energies (12 atoms, 30 k-points, with a search for the band edges over many further k-points): 24 s on 16 vCPUs (Intel Xeon).", "Together these used 17 vCPU-minutes."]}}